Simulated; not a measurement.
{"material": "P6₃/mmc PtSb(10-10) on Fm-3m Co₂FeAl(110)", "family": "joints between two conductors", "design": {"substrate": "Co2FeAl", "film": "PtSb", "fit": 1}, "method": "One abrupt interface between two stoichiometric slabs in vacuum, at 0 K, with the film strained to the substrate. Indices are on the axes of each space group's standard setting. Each crystal was relaxed beforehand in r²SCAN+rVV10 in VASP. The learned potential PET-MAD ranked its faces and endings, and with D3 chose the arrangement, and but for magnetic metals and some other magnets set the film's thinning and inner displacements and each slab's far face, which DFT holds as they are. r²SCAN+rVV10 in our DFT code (PAW, 480 eV, dipole correction) relaxed up to 6 Å on each side of the interface, and the same atoms of each slab alone, for up to three pairs of endings. The values are those of the pair with the highest work of separation less the cost of its two cuts, which is the potential's less what the bare slabs gain in DFT.", "check_against_measurements": {"summary": "The works were compared with published values for 30 pairs. The 6 pairs of solid elements, whose values rest on estimated surface energies, were 0.27 J/m² off (root mean square), but the 24 of a metal on a carbide, nitride or boride, mostly measured as liquid drops and then raised by 28% (the median by which the solid metals' calculated surface energies exceed their liquids' measured surface tensions), were 1.3 J/m² too high on average, and their differences hardly beat predicting none (1.15 against 1.26 J/m²). The work functions of 41 faces, nearly all of elements, were 0.31 eV off, and 0.11 eV too low on average. Works between other compounds, and the distance, are unchecked. About a fifth of the library was added after this comparison: most of its magnets, ordered alloys and semimetals, every crystal of over 24 atoms, and those with Pr, Nd or a noble gas.", "properties": {"work of separation": {"bar": "missed, with an error in a change of 1.18 J/m², against a bar of 0.45 and 1.44 for predicting no change", "least_change_taken_as_resolved": "1.45 J/m²"}, "contact potential": {"bar": "missed, with an error in a change of 0.41 eV, against a bar of 0.30 and 0.82 for predicting no change", "least_change_taken_as_resolved": "0.45 eV"}}}, "warnings": ["Nothing tests how far the two crystals would react in time, or whether this interface could be grown. Other faces, endings or oxygen contents can give very different values."], "substrate": {"formula": "Co2FeAl", "space_group": "Fm-3m", "lattice_lengths_A": [5.644, 5.644, 5.644], "face": "(110)", "cells_in_the_ending": 1, "outer_planes_before_relaxing": "Co₂FeAl, Co₂FeAl at 2.0 Å", "on_the_relaxed_bare_face": "each element's outermost atom lies at a depth of 0.0 Å for Al, 0.1 Å for Co and 0.1 Å for Fe", "bare_work_function_eV": 4.85}, "film": {"formula": "PtSb", "space_group": "P6_3/mmc", "lattice_lengths_A": [4.16, 4.16, 5.52], "face": "(10-10)", "cells_in_the_ending": 1, "outer_planes_before_relaxing": "Sb, Pt₂ at 1.2 Å, Sb at 2.4 Å", "on_the_relaxed_bare_face": "each element's outermost atom lies at a depth of 0.0 Å for Sb and 1.2 Å for Pt", "note": "The lattice lengths are the unstrained crystal's, and the bare levels the strained film's.", "bare_work_function_eV": 4.66}, "fit": "1 cell of PtSb(10-10) on 1 of Co₂FeAl(110), with [1-210] along [1-10], in 22.5 Å² and 40 atoms; the film is strained by +2.2% and −4.1% in the plane and +1.3% along its normal", "values": {"work_of_separation_J_per_m2": 2.62, "shortest_distance_across_A": 2.42, "contact_potential_eV": -0.19}, "standard_errors": {}, "definitions": {"work_of_separation_J_per_m2": "The energy to part the interface into two relaxed slabs, with the film still strained.", "shortest_distance_across_A": "The shortest distance between an atom of the substrate and one of the film.", "contact_potential_eV": "The film's work function less the substrate's, on the bare faces that join."}, "search": ["the learned potential PET-MAD, with D3's dispersion, relaxed 32 placings, and has a work of separation of 2.58 J/m² for this one", "Co₂FeAl ends, before relaxing and in one cell of its face, in Co₂FeAl, Co₂FeAl at 2.0 Å", "PtSb ends, before relaxing and in one cell of its face, in Sb, Pt₂ at 1.2 Å, Sb at 2.4 Å", "the potential has no spin, and was given Ni in place of Co and Cr in place of Fe", "in the search, ferromagnetic Co₂FeAl kept its bulk's structure throughout"], "other_endings": [], "bonding": "shortest distance across 2.42 Å (Sb–Co, the film's atom first); contacts within 1.17 times their covalent radii and 0.7 Å of both atoms' shortest: Sb–Co 8.9 per nm² at 2.42–2.69 Å, Pt–Al 4.4 per nm² at 2.50 Å, Pt–Fe 4.4 per nm² at 2.69 Å, Sb–Fe 8.9 per nm² at 2.92 Å, Pt–Co 8.9 per nm² at 2.92 Å", "structure": {"cell_A": [[3.991, 0.0, 0.0], [0.0, 5.644, 0.0], [0.0, 0.0, 38.4]], "symbols": "Co Co Fe Al Co Co Fe Al Co Co Fe Al Co Co Fe Al Co Co Fe Al Co Co Fe Al Sb Pt Pt Sb Sb Pt Pt Sb Sb Pt Pt Sb Sb Pt Pt Sb", "substrate_atoms": 24, "positions_from_the_learned_potential_A": [[0.0, 4.23, 6.65], [0.0, 1.41, 6.65], [2.0, 2.82, 6.65], [2.0, 0.0, 6.65], [2.0, 1.41, 8.65], [2.0, 4.23, 8.65], [0.0, 0.0, 8.65], [0.0, 2.82, 8.65], [0.0, 4.23, 10.64], [0.0, 1.41, 10.64], [2.0, 2.82, 10.64], [2.0, 0.0, 10.64], [2.0, 1.41, 12.64], [2.0, 4.23, 12.64], [0.0, 0.0, 12.64], [0.0, 2.82, 12.64], [0.0, 4.23, 14.63], [0.0, 1.41, 14.63], [2.0, 2.82, 14.63], [2.0, 0.0, 14.63], [2.0, 1.41, 16.63], [2.0, 4.23, 16.63], [0.0, 0.0, 16.63], [0.0, 2.82, 16.63], [3.99, 3.06, 31.75], [1.99, 4.45, 30.46], [1.99, 1.67, 30.46], [3.99, 0.24, 29.36], [1.99, 3.06, 28.15], [3.99, 4.48, 26.93], [3.99, 1.65, 26.94], [1.99, 0.24, 25.69], [3.99, 3.06, 24.55], [1.99, 4.42, 23.09], [1.99, 1.64, 23.45], [3.99, 0.32, 22.2], [1.99, 3.15, 20.7], [3.97, 4.04, 18.79], [3.98, 1.54, 19.92], [1.98, 0.2, 18.74]], "relaxed_positions_A": [[0.0, 4.23, 6.65], [0.0, 1.41, 6.65], [2.0, 2.82, 6.65], [2.0, 0.0, 6.65], [2.0, 1.41, 8.65], [2.0, 4.23, 8.65], [0.0, 0.0, 8.65], [0.0, 2.82, 8.65], [0.0, 4.23, 10.64], [0.0, 1.41, 10.64], [2.0, 2.82, 10.64], [2.0, 0.0, 10.64], [2.0, 1.42, 12.64], [2.0, 4.23, 12.63], [-0.0, -0.0, 12.64], [-0.0, 2.82, 12.64], [-0.0, 4.21, 14.68], [-0.0, 1.41, 14.64], [1.99, 2.84, 14.64], [1.99, -0.03, 14.61], [1.99, 1.41, 16.47], [1.99, 4.22, 16.69], [-0.0, 0.03, 16.57], [-0.0, 2.76, 16.77], [3.99, 3.08, 31.77], [1.99, 4.47, 30.49], [1.99, 1.68, 30.49], [3.99, 0.25, 29.38], [1.99, 3.08, 28.17], [3.99, 4.49, 26.96], [3.99, 1.66, 26.96], [1.99, 0.25, 25.72], [3.99, 3.08, 24.58], [1.99, 4.42, 23.12], [1.99, 1.65, 23.48], [3.99, 0.33, 22.21], [1.99, 3.31, 20.66], [3.99, 4.19, 18.82], [3.99, 1.65, 19.99], [1.99, 0.39, 18.67]], "largest_force_eV_per_A": 0.034}, "run_times": ["structure search with the learned potential PET-MAD and D3 (40 atoms): 108 s on 16 vCPUs (AMD EPYC).", "r²SCAN+rVV10 relaxation of a slab in our DFT code, 3 runs (16 to 40 atoms): 25 to 326 s each on 16 vCPUs (AMD EPYC).", "r²SCAN+rVV10 single point of a slab in our DFT code, 3 runs (16 to 40 atoms): 13 to 176 s each on 16 vCPUs (AMD EPYC)."]}